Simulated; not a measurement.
{"formula": "SrBiO3", "space_group": "R-3c", "property": "electric field gradients and quadrupole couplings", "method": {"name": "r²SCAN", "program": "dft", "known_error": "In our tests on 74 crystals, 83 quadrupole couplings of various elements lay typically 10% from the measured ones, and within 25% four times in five, though small ones can be far off."}, "notes": ["The gradients are for atoms at rest. Vzz is the tensor's principal value of largest size. A coupling is the size of eQVzz/h, for the isotope's tabulated quadrupole moment Q (Stone, IAEA, INDC(NDS)-0833, 2021, and for Bi arXiv:2503.19488). The gradients are calculated with harder PAW data than usual, which can change the gradients at elements other than Bi by about a tenth.", "Spin–orbit coupling is left out, which can move the gradients at and beside Bi. In our tests it moved some heavy elements' by next to nothing, and Bi's in Bi₂Se₃ by over half."], "caution": "Some of these results are doubtful; see the notes after them.", "structure": {"cell": {"a": 6.078, "c": 14.659}, "sites": [["Sr", "6a", 0, 0, 0.25], ["Bi", "6b", 0, 0, 0], ["O", "18e", 0.4115, 0, 0.25]], "relaxed_in": "r²SCAN", "starting_structure": "a calculated one from the Open Quantum Materials Database"}, "values": {"sites": {"Sr": {"Vzz_1e21_V_per_m2": 8.14, "asymmetry": 0.0, "isotope": "87Sr", "quadrupole_coupling_size_MHz": 60.0, "highest_NQR_line_MHz": 10.0}, "Bi": {"Vzz_1e21_V_per_m2": 3.29, "asymmetry": 0.0, "Vzz_axis": "along c", "isotope": "209Bi", "quadrupole_coupling_size_MHz": 33.5, "highest_NQR_line_MHz": 5.59}, "O": {"Vzz_1e21_V_per_m2": 10.8, "asymmetry": 0.09, "isotope": "17O", "quadrupole_coupling_size_MHz": 6.7, "highest_NQR_line_MHz": 2.01}}}, "ground_state": {"method": "r²SCAN", "program": "dft", "energy_above_hull_meV_per_atom": 48, "magnetic_order": "none"}, "notes_on_the_results": {"notes": ["By Löwdin's projections, Bi's p orbital along the axis of Vzz holds 0.56 electrons, and the two across it 0.55 each on average. These counts move charge from anions to cations, so they compare only between sites with like neighbours, and to about 0.03 electron. In our tests an imbalance of under 0.2 electron followed the gradient poorly.", "At Sr and O, a coarser mesh of k-points may change the gradient by up to a quarter, or by 0.04 × 10²¹ V/m² where it is small.", "The remaining notes are on the crystal's structure and ground state.", "The crystal lies 48 meV per atom above another structure of this formula, a measured one (COD 1008815) in space group P2_1/c.", "By the formula's charges, its Bi has a partly filled s shell, so in the real crystal those ions may split into two valences and open a gap. In our tests BaBiO₃, SrBiO₃ and BiO₂ were metals with one Bi site, but had gaps in lower forms with two."]}, "run_times": {"this_property": ["r²SCAN single point with electric field gradients, 2 runs (10 atoms, 800 eV cutoff): 14 s (11×11×11 k-mesh) and 32 s (14×14×14 k-mesh) on 16 vCPUs (AMD EPYC).", "r²SCAN single point (10 atoms, 8×8×8 k-mesh): 18 s on 4 vCPUs (AMD EPYC).", "Together these used 13 vCPU-minutes."]}}